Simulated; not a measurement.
{"formula": "RbLiCe2S4", "space_group": "Cmcm", "property": "magnetic ground state among collinear orders", "method": {"name": "r²SCAN+rVV10", "program": "dft", "known_error": "On compounds of Ce, Yb and the actinides in our tests, it told rightly whether a magnet has a net moment or is an antiferromagnet in 29 of 41, and gave moments to 30 of 43 that have no magnetic order. Its competing phases and elements may have used any of our builds. Put on one zero, their energies agreed within 0.13 meV per atom in nine of ten, but about one magnetic run in fifty ended in another state."}, "notes": ["The moments are spins alone, and a site's is that within a sphere whose radius is about 0.4 of its atom's shortest bond.", "r²SCAN leaves the 4f electron of trivalent Ce at the Fermi level, which can make an insulator a metal. A partly filled 4f shell has several states in r²SCAN, and a calculation can end in one that is up to 0.1 eV per atom above the lowest.", "Beside the open 4f shell of trivalent Ce, Eu or Yb, the gap in r²SCAN+rVV10 usually opens at the 4f levels, and was 4 to 8 times too narrow in our tests on five oxides.", "The moment on Ce is the spin alone, without the orbital moment, which opposes the spin and is usually larger."], "caution": "Some of these results are doubtful; see the notes after them.", "values": {"magnetic_order": "antiferromagnetic", "kind_of_order_is_decided_in_this_method": false, "net_moment_μB_per_formula_unit": 0.0, "site_moments_μB": {"Ce": [0.99, -0.99]}, "list_of_orders": [{"order": "the ground state's order (spins opposed in all of the Ce–Ce pairs at 4.10 Å, none at 4.15 Å, none at 4.23 Å, all at 5.44 Å and all at 5.83 Å)", "energy_meV_per_magnetic_atom": -165}, {"order": "spins opposed in none of the Ce–Ce pairs at 4.10 Å, none at 4.15 Å, none at 4.23 Å, all at 5.44 Å and none at 5.83 Å", "energy_meV_per_magnetic_atom": -164}, {"order": "spins opposed in all of the Ce–Ce pairs at 4.10 Å, none at 4.15 Å, none at 4.23 Å, none at 5.44 Å and all at 5.83 Å", "energy_meV_per_magnetic_atom": -164}, {"order": "spins opposed in none of the Ce–Ce pairs at 4.10 Å, all at 4.15 Å, half at 4.23 Å, all at 5.44 Å and all at 5.83 Å", "energy_meV_per_magnetic_atom": -164}, {"order": "parallel spins", "energy_meV_per_magnetic_atom": 0}]}, "structure": {"cell": {"a": 4.199, "b": 13.987, "c": 14.279}, "sites": [["Rb", "4c", 0, 0.1064, 0.25], ["Li", "4c", 0, 0.8331, 0.25], ["Ce", "8f", 0, 0.3665, 0.0598], ["S", "4a", 0, 0, 0], ["S", "4c", 0, 0.4205, 0.25], ["S", "8f", 0, 0.2599, 0.6092]], "relaxed_in": "r²SCAN+rVV10", "starting_structure": "a calculated one from the Alexandria database"}, "ground_state": {"method": "r²SCAN+rVV10", "program": "dft", "energy_above_hull_meV_per_atom": 0}, "notes_on_the_results": {"notes": ["By their coarse meshes of k-points, the list's energies can be several meV off.", "The magnetic order is undecided, since the states that were compared may fill their orbitals differently. The values are for the one that ends lowest. Spins are opposed in all of the Ce–Ce pairs at 4.11 Å and in none at 4.20 Å. The pairs that S bridges at over 140° are Ce–S–Ce at 5.43 Å (149°) and 5.87 Å (180°), all opposed.", "This is the lowest state found from 14 collinear starts. The list's distances and energies, per Ce, are from rougher runs with fewer k-points, on the structure relaxed from parallel spins. With the two compared states relaxed and with the full k-points, this state lies 172 meV per Ce below parallel spins. The list leaves out further states, from −164 up. In the list, the state at 0 is a metal.", "In our runs on such 4f spins, the parallel order and the best opposed one mostly lie within a few meV, so a difference this large probably comes from another filling of the 4f orbitals. So the order is in doubt."]}}